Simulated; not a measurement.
{"formula": "AgScCr2O8", "space_group": "I-4m2", "property": "elastic stiffness", "method": {"name": "r²SCAN, from the stresses under strains of about 1% with the atoms relaxed, at 0 K", "program": "dft", "known_error": "In our tests of r²SCAN on semiconductors and insulators without moments, the bulk modulus was typically 6% from the measured one (167 crystals), and the shear modulus 4%, mostly too high (57)."}, "notes": ["The constants are the independent ones, in Voigt's notation, with x along a and y in the plane of a and b.", "The first three moduli are a polycrystal's, as Hill's means of Reuss's and Voigt's bounds, and they give the sound speeds and the Debye temperature. The hydrostatic bulk modulus is a single crystal's, in the limit of zero pressure. The minimum conductivity is Cahill's estimate of what vibrations alone would carry in the same solid fully disordered, at high temperature, and isn't the crystal's.", "An elastically stable crystal can still have unstable vibrations."], "caution": "Some of these results are doubtful; see the notes after them.", "structure": {"cell": {"a": 6.974, "c": 6.085}, "sites": [["Ag", "2a", 0, 0, 0], ["Sc", "2c", 0, 0.5, 0.25], ["Cr", "2b", 0, 0, 0.5], ["Cr", "2d", 0, 0.5, 0.75], ["O", "8i", 0.1965, 0, 0.6505], ["O", "8i", 0.3209, 0, 0.0729]], "relaxed_in": "r²SCAN", "starting_structure": "a calculated one from the Alexandria database"}, "values": {"bulk_modulus_GPa": 111, "shear_modulus_GPa": 31.8, "young_modulus_GPa": 87.1, "poisson_ratio": 0.37, "elastically_stable": true, "elastic_constants_GPa": {"C11": 180, "C12": 45.5, "C13": 86.9, "C33": 227, "C44": 24.7, "C66": 13.7}, "density_g_per_cm3": 4.32, "hydrostatic_bulk_modulus_GPa": 109, "bulk_modulus_bounds_GPa": [109, 114], "shear_modulus_bounds_GPa": [26.5, 37.1], "universal_anisotropy_index": 2.0, "bulk_over_shear_modulus": 3.5, "young_moduli_along_x_y_z_GPa": [145, 145, 160], "linear_compressibilities_along_x_y_z_per_TPa": [3.89, 3.89, 1.43], "longitudinal_sound_speed_km_per_s": 5.97, "transverse_sound_speed_km_per_s": 2.71, "mean_sound_speed_km_per_s": 3.06, "debye_temperature_K": 394, "minimum_lattice_thermal_conductivity_W_per_m_K": 1.2}, "ground_state": {"method": "r²SCAN", "program": "dft", "energy_above_hull_meV_per_atom": 35, "magnetic_order": "none"}, "notes_on_the_results": {"notes": ["The crystal is so anisotropic that its polycrystal's shear modulus, and what follows from that, is only a rough guide.", "The remaining notes are on the crystal's structure and ground state.", "At its size, the gap in r²SCAN is typically 20 to 40% too narrow, by our tests, and can be under half the real one."]}, "run_times": {"this_property": ["r²SCAN relaxation in a fixed cell for the elastic constants, 5 runs (12 atoms, 7×7×7 k-mesh): from 7 s (1 step) to 32 s (6 steps) on 16 vCPUs (AMD EPYC), summing to 1.7 min."]}}